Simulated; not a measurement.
{"formula": "PbHoCuSe3", "space_group": "Pnma", "property": "relaxed structure and formation energy", "method": {"name": "r²SCAN", "program": "Our DFT code, and our DFT code for spin–orbit coupling", "known_error": "On compounds of trivalent lanthanides with 4f in the core in our tests, it missed measured volumes by 1.5% and five formation enthalpies by 0.1 eV per atom on average. Its competing phases and elements may have used any of our builds. Put on one zero, their energies agreed within 0.13 meV per atom in nine of ten, but about one magnetic run in fifty ended in another state."}, "notes": ["A learned potential took the relaxation's first steps, and DFT finished it. No distortion of lower symmetry was looked for, except any that an order of spins or orbitals brings, so the crystal may be unstable against one.", "The values with spin–orbit coupling rest on a further run, with no atom moved. All the others leave it out. In our tests on four compounds of Pb, formation energies lay 0.12 eV per atom below measured enthalpies on average without the coupling, and 0.03 below with it.", "The hull is built from a list of measured and predicted phases of these elements, in the same method. Most of those were relaxed by a learned potential and then loosely by DFT, which in a few left the potential's cell as it was.", "A label such as Se1 counts that element's sites, in the structure's order.", "Ho is calculated as trivalent, with its 4f electrons held in the core, so their moment and levels are left out. Its PAW file is pslibrary's, regenerated with an added f projector that was set by agreement with VASP.", "r²SCAN puts Cu's and Ag's filled d levels too high, so such a compound's gap is typically 0.6 to 1.1 eV too narrow, and can close.", "With spin–orbit coupling a gap in r²SCAN is usually too narrow, so it needn't be nearer the real one than the gap without."], "structure": {"cell": {"a": 10.564, "b": 4.041, "c": 13.549}, "sites": [["Pb", "4c", 0.2231, 0.25, 0.0042], ["Ho", "4c", 0.4799, 0.25, 0.2432], ["Cu", "4c", 0.2638, 0.25, 0.7212], ["Se", "4c", 0.0873, 0.25, 0.6073], ["Se", "4c", 0.2336, 0.25, 0.329], ["Se", "4c", 0.4534, 0.25, 0.6158]], "relaxed_in": "r²SCAN", "before_relaxation": {"source": "a calculated one from the Materials Project", "space_group": "Pnma", "cell": {"a": 10.606, "b": 4.058, "c": 13.667}, "sites": [["Pb", "4c", 0.2235, 0.25, 0.006], ["Ho", "4c", 0.4781, 0.25, 0.2444], ["Cu", "4c", 0.2649, 0.25, 0.7218], ["Se", "4c", 0.0875, 0.25, 0.6077], ["Se", "4c", 0.2314, 0.25, 0.3305], ["Se", "4c", 0.455, 0.25, 0.615]]}}, "values": {"formation_energy_eV_per_atom": -1.186, "energy_above_hull_meV_per_atom": 0, "band_gap_eV": 1.48, "gap_is_direct": false, "least_direct_gap_eV": 1.62, "density_g_per_cm3": 7.72, "volume_Å3_per_atom": 24.1, "magnetic_order_without_4f_moments": "none", "formation_energy_with_spin_orbit_eV_per_atom": -1.144, "band_gap_with_spin_orbit_eV": 1.07, "least_direct_gap_with_spin_orbit_eV": 1.34, "dimensions_of_bonding": 3, "is_polar": false, "nearest_neighbours_Å": {"Cu–Se": 2.42, "Ho–Se": 2.82, "Pb–Se": 3.14}, "neighbours": {"Pb": "7 Se at 3.14 to 3.28 Å and 2 Cu at 3.57 Å", "Ho": "6 Se (2 at 2.82, 2 at 2.85 and 2 at 2.87 Å) and 2 Cu at 3.29 Å [HoSe₆ octahedron]", "Cu": "4 Se (1 at 2.42, 1 at 2.46 and 2 at 2.49 Å), 4 Ho (2 at 3.29 and 2 at 3.41 Å) and 2 Pb at 3.57 Å [CuSe₄ tetrahedron, angles 105 to 112°]", "Se1": "1 Cu at 2.42 Å, 2 Ho at 2.82 Å and 2 Pb at 3.17 Å", "Se2": "2 Cu at 2.49 Å (108° apart), 2 Ho at 2.85 Å and 2 Pb at 3.15 Å", "Se3": "1 Cu at 2.46 Å, 2 Ho at 2.87 Å and 3 Pb (2 at 3.14 and 1 at 3.28 Å)"}, "lowest_mixture_of_other_formulas": [{"formula": "Ho2Se3", "space_group": "Fddd", "share_of_atoms": 0.417, "formation_energy_eV_per_atom": -2.188, "structure_is_from": "the Materials Project"}, {"formula": "PbSe", "space_group": "Fm-3m", "share_of_atoms": 0.333, "formation_energy_eV_per_atom": -0.676, "structure_is_from": "the Materials Project"}, {"formula": "Cu3Se2", "space_group": "P-42_1m", "share_of_atoms": 0.208, "formation_energy_eV_per_atom": -0.191, "structure_is_from": "the Materials Project"}, {"formula": "Cu", "share_of_atoms": 0.042}], "energy_above_that_mixture_meV_per_atom": -9}, "measured": ["Measured on CuHoPbSe3 (orthorhombic): density 7.827 g/cm³ (X-ray)."], "notes_on_the_results": {"notes": ["Through its 7 Se, Pb shares faces with 2 Pb, edges with 2 Pb, 4 Ho and 3 Cu, and corners with 6 Ho and 3 Cu. Through its 6 Se, Ho shares edges with 4 Pb, 2 Ho and 4 Cu, and corners with 6 Pb and 2 Ho (Ho–Se–Ho 136°). Through its 4 Se, Cu shares edges with 3 Pb and 4 Ho, and corners with 3 Pb and 2 Cu (Cu–Se–Cu 108°).", "The formation energy is relative to fcc Pb, hcp Ho (with weak ferromagnetic 5d moments in r²SCAN; another order or stacking of that metal may lie slightly lower), fcc Cu and trigonal Se.", "Another structure of this formula, one built by analogy with a form of PbLuCuSe₃, in space group Cmcm, lies 1 meV per atom above the crystal, which counts as a tie, and has nearly the same volume.", "The relaxed crystal is itself among the listed phases, one from the Materials Project, and the Materials Project or the COD lists a sample in its space group.", "Formation energies here have false steps from one lanthanide to the next. The energy above the hull mostly cancels these steps. These calculations overstate the lanthanides' contraction. In our r²SCAN tests against measured cells, insulators' volumes were typically 2% too large with Pr or Nd and 1 to 2% too small with Dy to Tm, against 0.5% too large with Y, La or Lu.", "No moments survive from a start with parallel spins.", "The band gap is indirect, from Γ to the zone-boundary point k = (0, 0.5, 0.5). The least direct gap lies at Γ. Here k is in the reciprocal axes of the conventional cell.", "The earlier builds can't add it with PAW files that hold 4f electrons in the core. The two runs' gaps are 1.06 eV with the coupling and 1.46 eV without it, and the gap that is given adds that change to the ground state's own."]}, "run_times": {"relaxation_and_ground_state": ["The learned potential PET-OMat, first guess at the structure, which DFT may not use (24 atoms): 13 s on 4 vCPUs (AMD EPYC).", "Our DFT code, r²SCAN single point (24 atoms, 20 k-points, spin-polarised): 40 s on 4 vCPUs (AMD EPYC).", "Our DFT code, r²SCAN relaxation, 2 runs (24 atoms): 22 s (72 k-points, 2 steps) and 24 s (20 k-points, 8 steps) on 16 vCPUs (AMD EPYC).", "Our DFT code, r²SCAN single point with band energies, 2 runs (24 atoms, 20 k-points): 15 s (bands at 16 k-points) and 20 s (bands at 42 k-points) on 16 vCPUs (AMD EPYC).", "Our DFT code, r²SCAN single point with band energies (24 atoms, 12 k-points, bands at 11 k-points): 87 s on 4 vCPUs (Intel Xeon).", "Our DFT code, r²SCAN+SOC single point with band energies (24 atoms, 12 k-points, bands at 11 k-points, with a search for the band edges over many further k-points): 4.1 min on 4 vCPUs (AMD EPYC).", "Together these used 47 vCPU-minutes."]}}